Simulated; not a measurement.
{"formula": "CoSbS3", "space_group": "Pnma", "property": "point defect", "of": {"defect": "interstitial Sb"}, "method": {"name": "r²SCAN supercell at one k-point, searched from several starting structures in PBEsol, corrected for its size, and set against HSE06's band edges", "program": "VASP 6.6.1, with our DFT code for the band edges and the permittivity, and pydefect 0.10.1 for the correction"}, "notes": ["Charges from +3 to −1 were calculated, in a supercell of 80 atoms whose images lie 11.1 Å apart. There, at one mean-value k-point, away from Γ, VASP relaxed 19 defect structures with PBEsol, and then, with r²SCAN, the best at each charge that the defect held. A relaxation stops, often at its first step in the second functional, once it is predicted to gain under 4 meV more in the first or 8 meV in the second, and that gain is counted. One that runs out of steps may have up to 50 meV left. The size correction (after Kumagai and Oba) uses a static permittivity of 19 to 62 by axis."], "caution": "Some of these results are doubtful; see the notes after them.", "values": {"host_band_gap_eV": 1.05, "stable_charges": [3, -1], "further_charges_may_be_stable": true, "transition_levels": [{"charges": "+3/-1", "above_valence_band_eV": 0.73, "below_conduction_band_eV": 0.32}], "formation_energy_with_fermi_level_at_valence_band_top_eV": {"+3": 1.44, "0": 3.76, "-1": 4.38}, "formation_energy_with_fermi_level_in_mid_gap_eV": 3.02, "growth_for_these_energies": {"favours_the_defect": "most", "chemical_potentials_from_elements_at_0_K_eV": {"Sb": -0.49}, "in_equilibrium_with": ["the phases into which the crystal would decompose, in its place", "solid CoS₂ from the Materials Project", "solid Co₃S₄ from the Materials Project", "solid Sb₂S₃ from the Materials Project"]}, "capture_of_a_carrier": {"charge_before": -1, "captures": "hole", "zero_phonon_line_eV": 0.61, "relaxation_energy_eV": 0.17, "mean_phonon_energy_meV": 18, "huang_rhys_factor": 9.1, "classical_barrier_to_nonradiative_capture_eV": 0.3, "emission_peak_if_radiative_eV": 0.45, "emission_width_at_300_K_eV": 0.22}}, "structure": {"cell": {"a": 8.502, "b": 3.537, "c": 12.551}, "sites": [["Co", "4c", 0.1565, 0.25, 0.0463], ["Sb", "4c", 0.0191, 0.25, 0.6653], ["S", "4c", 0.1831, 0.25, 0.4925], ["S", "4c", 0.2813, 0.25, 0.2067], ["S", "4c", 0.4991, 0.25, 0.5969]], "relaxed_in": "r²SCAN", "starting_structure": "a calculated one from the Alexandria database"}, "ground_state": {"method": "r²SCAN", "program": "our DFT code", "energy_above_hull_meV_per_atom": 36, "magnetic_order": "none"}, "notes_on_the_results": {"notes": ["Aligned by the mean electrostatic potential, HSE06's valence-band top lies 0.39 eV below r²SCAN's, and its conduction-band bottom 0.20 eV above r²SCAN's, whose gap is 0.46 eV with the supercell's settings. These values leave out spin–orbit coupling, which hardly changes the ground state's gap. Unless it is said below, a deep level stays put while those edges move, so its depth changes by that edge's shift.", "The level (+3/−1) takes more than one electron at once (negative U), and there the charge +2 lies 0.20 eV higher by a hydrogen-like estimate, +1 lies 0.47 eV higher by a hydrogen-like estimate and 0 lies 0.12 eV higher.", "At a charge of +3, it has 5 S at 2.50 to 2.73 Å, 1 Co at 2.82 Å and 1 Sb at 2.90 Å. At a charge of −1, it has 3 Co at 2.47 to 2.51 Å, and one S atom has moved 3.1 Å away from it.", "These energies put the crystal 36 meV per atom above its competing phases of other formulas, so it is taken as level with them, which narrows the chemical potentials' range or fixes them. From its element at 0 K, whatever else that would form, it costs 0.49 eV less.", "At a charge of −1 the defect can capture a hole from the valence-band top, which frees 0.61 eV. The atoms then move, by 2.5 amu^½ Å in mass-weighted distance, and give 0.17 eV to phonons, so the emission peaks at 0.45 eV. Of that relaxation, 0.05 eV is the correction for the cell's size, mostly for the ions' polarisation beyond it. The motion and its forces are only those within the cell. By the forces that set off that motion, the phonons' mean energy is 18 meV, and so the Huang–Rhys factor is 9.1. That makes the band 0.13 eV wide at half its height in the cold, and 0.22 eV at 300 K. The two states' parabolas cross 0.30 eV up, which is the classical barrier to capture without light. Any error in HSE06's gap passes into these energies. This capture is at the level (0/−1), 0.61 eV above the valence-band top and 0.44 eV below the conduction-band bottom. That isn't among the levels above, since the state at a charge of 0 misses being stable by 0.12 eV where it comes nearest. In that state, with one unpaired electron and 48% of the atoms' spin on one Co, it has 3 Co at 2.47 to 2.65 Å and 1 S at 2.81 Å, and one S atom has moved 3.0 Å away from it. Stiff modes rule the phonons' mean energy, so the Huang–Rhys factor is a lower bound. In our tests in GaN, this method's emission peaks were 0.15 to 0.9 eV too low.", "The search stops at a charge of +3, though the defect has more electrons to lose. So a level may be missing, and the formation energy too high where the Fermi level is low.", "Each charge's spin was chosen at a k-point that splits degenerate levels, and in PBEsol unless another came close there, so a higher one may be the true one. Only its likeliest places were calculated, so a lower one may have been missed. At a charge of −1 it has pushed one S so far that it may have taken that atom's site, and left that atom as the interstitial. The two may then cost less apart. Only the nearest neighbours are listed, so longer bonds may be left out. HSE06 may make the gap of a non-magnetic compound of Co far too wide, as it does pyrite's by over 1 eV, so levels may lie nearer one edge or both than is given. The edges' error also passes into the formation energies of charged states, and of those with a shallow or localised carrier.", "The remaining notes are on the crystal's structure and ground state.", "In r²SCAN, a gap as narrow as this crystal's is often half the real one, or less."], "on_the_method": {"known_error": "This sort of defect wasn't checked systematically, but donors' levels deeper than 0.1 eV were 0.4 eV from measured ones on average, and anion vacancies' 0.6 eV; formation energies were 0.5 eV off for Schottky and Frenkel pairs, nearly all in halides, and a like calculation of neutral oxygen vacancies was 0.8 eV off."}}, "run_times": {"this_property": ["Our DFT code, r²SCAN single point (20 atoms, 32 k-points): 16 s on 4 vCPUs (Intel Xeon).", "Our DFT code, r²SCAN single point (20 atoms, 165 k-points): 17 s on 16 vCPUs (Intel Xeon).", "Our DFT code, HSE06 single point with band energies (20 atoms, 48 k-points, bands at 5 k-points): 94 s on 32 vCPUs (AMD EPYC).", "Our DFT code, r²SCAN single point with band energies (20 atoms, 64 k-points, bands at 4 k-points): 33 s on 4 vCPUs (Intel Xeon).", "Our DFT code, r²SCAN DFPT Γ-point phonons, permittivity and Born charges with their ground state (20 atoms, 60 k-points, further k-points of its own for the field's response): 5.7 min on 16 vCPUs (Intel Xeon).", "Our DFT code, r²SCAN DFPT Γ-point phonons with their ground state (20 atoms, 240 k-points): 4.7 min on 16 vCPUs (Intel Xeon).", "pydefect, finite-size charge corrections, 21 runs: 2 to 4 s each on 4 vCPUs, summing to 54 s.", "Its runs, timed or not, include those on the perfect crystal, and any on an element, but not those behind its hull of competing phases."]}}